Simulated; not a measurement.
{"formula": "CaAgGe2O6", "space_group": "C2/c", "property": "infrared spectrum", "method": {"name": "r²SCAN, from the harmonic vibrations at Γ and the Born charges, with those charges from Berry phases, and with the electronic permittivity in HSE06", "program": "dft", "known_error": "In our tests of r²SCAN on 200 measured infrared and Raman lines of 41 crystals, half of the frequencies were within 1.6% and nine in ten within 7%, soft ones worst, but no intensity was compared with a measurement; none of those tests was on a magnet."}, "notes": ["In our tests HSE06's electronic permittivity was 5% below the measured one in MnO, and 7 to 25% below PBEsol+U's in four oxides.", "By symmetry, the optical modes are 14Ag + 16Bg, seen in Raman spectra alone; and 13Au + 14Bu, seen in infrared spectra alone.", "Only a few kinds of bond are examined in naming a mode's motion, so it may also stretch others.", "The magnetic order has less symmetry than the atoms, and the modes are averaged over its domains, so any splitting that it causes is left out.", "The lines are at their harmonic, transverse frequencies. Stability away from Γ wasn't calculated. Intensities are areas, averaged over directions and for a mole of the formula as it's written. A relative one has the largest as 100, and is null where symmetry forbids the line. Brackets give the direction of the field that is absorbed. Only the main shares of the kinetic energy are given.", "The remaining notes are on the crystal's structure and ground state.", "r²SCAN can choose the wrong magnetic order, or give one to a crystal that really has none."], "caution": "Some of these results are doubtful; see the notes after them.", "structure": {"cell": {"a": 10.498, "b": 9.696, "c": 5.679, "beta": 108.54}, "sites": [["Ag", "4e", 0, 0.2271, 0.25], ["Ca", "4e", 0, 0.6016, 0.25], ["Ge", "8f", 0.2013, 0.0835, 0.7215], ["O", "8f", 0.1249, 0.4154, 0.1628], ["O", "8f", 0.1257, 0.2413, 0.6181], ["O", "8f", 0.1372, 0.0279, 0.9611]], "relaxed_in": "r²SCAN", "starting_structure": "a calculated one from the Alexandria database"}, "values": {"infrared_active_lines": 27, "strongest_line_cm-1": 738, "its_intensity_km_per_mol": 1597, "total_intensity_km_per_mol": 6499, "highest_polar_longitudinal_frequency_cm-1": 875, "lines": [{"frequency_cm-1": 40, "symmetry": "Bu (⊥ b)", "relative_intensity": 2, "raman_active": false, "kinetic_energy": "O 69%, Ag 17%"}, {"frequency_cm-1": 64, "symmetry": "Bg", "relative_intensity": null, "raman_active": true, "kinetic_energy": "Ag 90%"}, {"frequency_cm-1": 68, "symmetry": "Bg", "relative_intensity": null, "raman_active": true, "kinetic_energy": "Ge 58%, O 32%"}, {"frequency_cm-1": 73, "symmetry": "Ag", "relative_intensity": null, "raman_active": true, "kinetic_energy": "Ge 51%, O 48%"}, {"frequency_cm-1": 87, "symmetry": "Bu (⊥ b)", "relative_intensity": 4, "raman_active": false, "kinetic_energy": "Ag 65%"}, {"frequency_cm-1": 93, "symmetry": "Ag", "relative_intensity": null, "raman_active": true, "kinetic_energy": "Ag 65%, Ge 22%"}, {"frequency_cm-1": 102, "symmetry": "Bg", "relative_intensity": null, "raman_active": true, "kinetic_energy": "Ag 53%, O 31%"}, {"frequency_cm-1": 122, "symmetry": "Au (∥ b)", "relative_intensity": 3, "raman_active": false, "kinetic_energy": "O 47%, Ge 28%, Ca 20%"}, {"frequency_cm-1": 127, "symmetry": "Ag", "relative_intensity": null, "raman_active": true, "kinetic_energy": "O 42%, Ge 26%, Ca 17%"}, {"frequency_cm-1": 133, "symmetry": "Au (∥ b)", "relative_intensity": 1, "raman_active": false, "kinetic_energy": "Ag 62%, Ge 20%"}, {"frequency_cm-1": 143, "symmetry": "Bg", "relative_intensity": null, "raman_active": true, "kinetic_energy": "Ca 29%, Ag 27%, O 26%"}, {"frequency_cm-1": 145, "symmetry": "Bu (⊥ b)", "relative_intensity": 4, "raman_active": false, "kinetic_energy": "O 37%, Ge 34%, Ca 24%"}, {"frequency_cm-1": 169, "symmetry": "Ag", "relative_intensity": null, "raman_active": true, "kinetic_energy": "Ge 48%, O 32%, Ag 16%"}, {"frequency_cm-1": 176, "symmetry": "Bg", "relative_intensity": null, "raman_active": true, "kinetic_energy": "O 45%, Ge 36%, Ca 18%"}, {"frequency_cm-1": 195, "symmetry": "Bu (⊥ b)", "relative_intensity": 6, "raman_active": false, "kinetic_energy": "Ca 36%, O 32%, Ag 29%"}, {"frequency_cm-1": 203, "symmetry": "Bu (⊥ b)", "relative_intensity": 3, "raman_active": false, "kinetic_energy": "Ge 41%, O 35%, Ca 19%"}, {"frequency_cm-1": 203, "symmetry": "Ag", "relative_intensity": null, "raman_active": true, "kinetic_energy": "O 47%, Ge 33%, Ca 20%"}, {"frequency_cm-1": 224, "symmetry": "Bg", "relative_intensity": null, "raman_active": true, "kinetic_energy": "O 72%, Ge 20%"}, {"frequency_cm-1": 233, "symmetry": "Bu (⊥ b)", "relative_intensity": 3, "raman_active": false, "kinetic_energy": "O 72%"}, {"frequency_cm-1": 236, "symmetry": "Au (∥ b)", "relative_intensity": 0, "raman_active": false, "kinetic_energy": "O 62%, Ge 37%"}, {"frequency_cm-1": 243, "symmetry": "Au (∥ b)", "relative_intensity": 3, "raman_active": false, "kinetic_energy": "O 44%, Ge 44%"}, {"frequency_cm-1": 244, "symmetry": "Bg", "relative_intensity": null, "raman_active": true, "kinetic_energy": "O 59%, Ge 20%, Ca 19%"}, {"frequency_cm-1": 255, "symmetry": "Ag", "relative_intensity": null, "raman_active": true, "kinetic_energy": "O 82%, Ge 15%"}, {"frequency_cm-1": 266, "symmetry": "Bg", "relative_intensity": null, "raman_active": true, "kinetic_energy": "O 51%, Ca 35%"}, {"frequency_cm-1": 267, "symmetry": "Au (∥ b)", "relative_intensity": 2, "raman_active": false, "kinetic_energy": "O 64%, Ca 29%"}, {"frequency_cm-1": 285, "symmetry": "Ag", "relative_intensity": null, "raman_active": true, "kinetic_energy": "Ca 56%, Ge 23%, O 21%"}, {"frequency_cm-1": 288, "symmetry": "Au (∥ b)", "relative_intensity": 0, "raman_active": false, "kinetic_energy": "O 54%, Ge 29%, Ca 17%"}, {"frequency_cm-1": 289, "symmetry": "Bu (⊥ b)", "relative_intensity": 2, "raman_active": false, "kinetic_energy": "O 43%, Ca 34%"}, {"frequency_cm-1": 304, "symmetry": "Bg", "relative_intensity": null, "raman_active": true, "kinetic_energy": "Ca 46%, O 30%, Ge 18%"}, {"frequency_cm-1": 326, "symmetry": "Ag", "relative_intensity": null, "raman_active": true, "kinetic_energy": "O 97%"}, {"frequency_cm-1": 333, "symmetry": "Au (∥ b)", "relative_intensity": 38, "raman_active": false, "kinetic_energy": "O 80%, Ge 15%"}, {"frequency_cm-1": 340, "symmetry": "Bu (⊥ b)", "relative_intensity": 41, "raman_active": false, "kinetic_energy": "O 61%, Ge 21%, Ca 17%"}, {"frequency_cm-1": 346, "symmetry": "Bu (⊥ b)", "relative_intensity": 5, "raman_active": false, "kinetic_energy": "O 71%, Ca 21%"}, {"frequency_cm-1": 356, "symmetry": "Bg", "relative_intensity": null, "raman_active": true, "kinetic_energy": "O 61%, Ca 23%, Ge 16%"}, {"frequency_cm-1": 362, "symmetry": "Ag", "relative_intensity": null, "raman_active": true, "kinetic_energy": "O 82%, Ge 17%"}, {"frequency_cm-1": 392, "symmetry": "Bg", "relative_intensity": null, "raman_active": true, "kinetic_energy": "O 69%, Ge 22%"}, {"frequency_cm-1": 406, "symmetry": "Au (∥ b)", "relative_intensity": 1, "raman_active": false, "kinetic_energy": "O 84%"}, {"frequency_cm-1": 434, "symmetry": "Ag", "relative_intensity": null, "raman_active": true, "kinetic_energy": "O 93%"}, {"frequency_cm-1": 439, "symmetry": "Au (∥ b)", "relative_intensity": 3, "raman_active": false, "kinetic_energy": "O 96%"}, {"frequency_cm-1": 454, "symmetry": "Bu (⊥ b)", "relative_intensity": 42, "raman_active": false, "kinetic_energy": "O 78%"}, {"frequency_cm-1": 455, "symmetry": "Bg", "relative_intensity": null, "raman_active": true, "kinetic_energy": "O 83%"}, {"frequency_cm-1": 463, "symmetry": "Bu (⊥ b)", "relative_intensity": 25, "raman_active": false, "kinetic_energy": "O 74%, Ge 23%"}, {"frequency_cm-1": 487, "symmetry": "Au (∥ b)", "relative_intensity": 2, "raman_active": false, "kinetic_energy": "O 63%, Ge 37%"}, {"frequency_cm-1": 499, "symmetry": "Ag", "relative_intensity": null, "raman_active": true, "kinetic_energy": "O 78%, Ge 22%"}, {"frequency_cm-1": 502, "symmetry": "Bg", "relative_intensity": null, "raman_active": true, "kinetic_energy": "O 65%, Ge 33%"}, {"frequency_cm-1": 728, "symmetry": "Bg", "relative_intensity": null, "raman_active": true, "kinetic_energy": "O 89%", "motion": "stretches Ge–O"}, {"frequency_cm-1": 738, "symmetry": "Bu (⊥ b)", "relative_intensity": 100, "raman_active": false, "kinetic_energy": "O 82%, Ge 18%", "motion": "stretches Ge–O"}, {"frequency_cm-1": 747, "symmetry": "Au (∥ b)", "relative_intensity": 31, "raman_active": false, "kinetic_energy": "O 90%", "motion": "stretches Ge–O"}, {"frequency_cm-1": 749, "symmetry": "Bg", "relative_intensity": null, "raman_active": true, "kinetic_energy": "O 82%, Ge 18%", "motion": "stretches Ge–O"}, {"frequency_cm-1": 767, "symmetry": "Ag", "relative_intensity": null, "raman_active": true, "kinetic_energy": "O 87%", "motion": "stretches Ge–O"}, {"frequency_cm-1": 769, "symmetry": "Bu (⊥ b)", "relative_intensity": 61, "raman_active": false, "kinetic_energy": "O 89%", "motion": "stretches Ge–O"}, {"frequency_cm-1": 778, "symmetry": "Ag", "relative_intensity": null, "raman_active": true, "kinetic_energy": "O 87%", "motion": "stretches Ge–O"}, {"frequency_cm-1": 789, "symmetry": "Bu (⊥ b)", "relative_intensity": 2, "raman_active": false, "kinetic_energy": "O 92%", "motion": "stretches Ge–O"}, {"frequency_cm-1": 797, "symmetry": "Au (∥ b)", "relative_intensity": 14, "raman_active": false, "kinetic_energy": "O 82%, Ge 18%", "motion": "stretches Ge–O"}, {"frequency_cm-1": 813, "symmetry": "Ag", "relative_intensity": null, "raman_active": true, "kinetic_energy": "O 91%", "motion": "stretches Ge–O"}, {"frequency_cm-1": 857, "symmetry": "Au (∥ b)", "relative_intensity": 8, "raman_active": false, "kinetic_energy": "O 98%", "motion": "stretches Ge–O"}, {"frequency_cm-1": 857, "symmetry": "Bg", "relative_intensity": null, "raman_active": true, "kinetic_energy": "O 98%", "motion": "stretches Ge–O"}]}, "ground_state": {"method": "r²SCAN", "program": "dft", "energy_above_hull_meV_per_atom": 67, "magnetic_order": "antiferromagnetic", "kind_of_order_is_decided_in_this_method": false}, "notes_on_the_results": {"notes": ["The Born charges, as means over directions and each element's atoms, are 2.10 for Ag, 2.37 for Ca, 3.67 for Ge and −1.97 for O. A line's dipole needn't follow from the mean Born charges, since their principal values run from 1.70 to 2.84 for Ag, from 1.71 to 2.83 for Ca, from 2.81 to 4.47 for Ge and from −3.13 to −1.05 for O.", "The polar mode at 40 cm⁻¹ is so soft that it would need more k-points than we allow.", "The remaining notes are on the crystal's structure and ground state.", "The magnetic order is undecided, since the lowest states are too close to rank with confidence.", "The gap depends on the order: in r²SCAN and on the same k-points, another state, with a net moment of 1.0 μB per formula unit, has a gap that is 0.15 eV narrower.", "Without a U, the gap in r²SCAN of a compound with moments on an open d shell can be several times too narrow."]}, "run_times": {"this_property": ["r²SCAN finite-difference Γ-point phonons with their ground state (40 atoms, 84 k-points, spin-polarised): 2.9 h on 16 vCPUs (Intel Xeon).", "r²SCAN single point with Berry-phase polarisation, 61 runs (40 atoms, 120 k-points, spin-polarised): 2.5 to 9.8 min each on 16 vCPUs, summing to 4.9 h.", "HSE06 single point (40 atoms, 18 k-points, spin-polarised): 2.6 min on 16 vCPUs (Intel Xeon).", "HSE06 DFPT permittivity and Born charges with their ground state (40 atoms, 18 k-points, further k-points of its own for the field's response, spin-polarised): 36 min on 32 vCPUs (Intel Xeon).", "Together these used 145 vCPU-hours."]}}